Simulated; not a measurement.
{"material": "amorphous As₂₄Ga₁₄Sb₁₄Se₄₈", "family": "infrared chalcogenide glasses", "design": {"base": "Se", "second": "Ga", "second_percent": 14, "third": "As", "third_percent": 24, "fourth": "Sb", "fourth_percent": 14}, "nominal_atomic_percent": {"As": 24.0, "Ga": 14.0, "Sb": 14.0, "Se": 48.0}, "method": "One cell of this glass, which learned potentials quenched from the melt and DFT then relaxed. One cell's values scatter about the glass's. The melts were cooled under a load, which was chosen to bring six trial glasses near their measured densities. So fast a quench leaves more disorder than a real glass has, and the composition may really crystallise or unmix. VASP then calculated the cells in r²SCAN+rVV10 at one k-point, without spin. A learned potential proposes how the ions follow a strain or a field, and directions in which it slides are pinned. That can leave one cell's modulus a fifth too high. The moduli are Voigt's averages, an upper bound. Neighbours are counted within 0.4 Å of the sum of their covalent radii but not across four-membered rings, and their means are over the atoms. The mean bond length averages each kind of bond's median. The formation energy is from the elements' crystals and molecules, with no correction. The electrons' responses are plain r²SCAN's. The spectrum is of independent electrons on a finer mesh, with the empty bands raised by HSE06's shift. Tauc's line is fitted where α is 100,000 to 400,000 per cm. The index is at 1550 nm, from that spectrum alone. The index leaves out the defects' absorption, below the Tauc gap or under 0.25 eV in r²SCAN. A nearly gapless cell's index can be a fifth from the others'.", "check_against_measurements": {"summary": "Against measurements on chalcogenide films and glasses, this method's mean error, and its root-mean-square error in a change, were: density 3% low and 4% (32 cases, and 1 with no value); Young's modulus 14% low and 20% (32 cases); index 7% high and 11% (18 cases); dielectric constant κ 4% high and 24% (8 cases, and 2 with no value); Tauc gap 22% low and 29% (27 cases). Over amorphous materials of all sorts, they were 1% high and 2% for 50 bond lengths, and 1% high and 13% for 53 coordination numbers. Between like materials the Tauc gap did no better than predicting no change. There were too few cases to judge dielectric constant κ. No formation energy or thermal conductivity was compared.", "properties": {"density": {"bar": "met", "least_change_taken_as_resolved": "10%"}, "Young's modulus": {"bar": "missed, with an error in a change of 20%, against a bar of 13% and 44% for predicting no change", "least_change_taken_as_resolved": "22%"}, "refractive index": {"bar": "missed, with an error in a change of 11%, against a bar of 3.5% and 22% for predicting no change", "least_change_taken_as_resolved": "13%"}, "mean bond length": {"bar": "missed, with an error in a change of 2.7% among films, against a bar of 2% and 22% for predicting no change", "least_change_taken_as_resolved": "4%"}, "mean coordination number": {"bar": "missed, with an error in a change of 13% (15% among films), against a bar of 10% and 69% for predicting no change", "least_change_taken_as_resolved": "17%"}}, "failed": {"Tauc gap, between like materials": "an error in a change of 29%, against a bar of 9% and 24% for predicting no change"}}, "atoms_in_the_cell": {"As": 24, "Ga": 14, "Sb": 14, "Se": 48}, "density_g_per_cm3": 4.887, "youngs_modulus_gpa": 26.052, "mean_coordination": 2.82, "mean_bond_length_angstrom": 2.516, "formation_energy_ev_per_atom": -0.228, "bulk_modulus_gpa": 20.689, "shear_modulus_gpa": 10.097, "failures": [], "structure_from_the_learned_potential": {"cubic_cell_side_angstrom": 14.063, "positions_angstrom": {"As": [[13.743, 7.746, 2.443], [5.676, 0.513, 10.313], [7.692, 14.01, 8.892], [12.919, 10.235, 4.73], [13.842, 5.398, 9.354], [3.275, 5.463, 9.201], [1.649, 7.792, 11.255], [2.156, 11.716, 4.681], [2.881, 6.663, 1.352], [7.591, 2.228, 7.918], [2.876, 13.98, 5.256], [4.607, 13.797, 3.478], [0.072, 4.661, 0.221], [4.343, 13.949, 7.268], [12.969, 4.711, 2.413], [1.487, 5.511, 7.483], [0.522, 11.005, 6.413], [1.602, 4.729, 10.954], [8.412, 3.246, 9.959], [6.577, 12.822, 6.954], [0.661, 7.053, 0.287], [1.691, 6.871, 3.625], [6.215, 3.971, 10.905], [6.769, 1.29, 12.408]], "Ga": [[10.895, 11.251, 8.117], [10.471, 12.237, 0.411], [6.803, 7.214, 13.656], [4.16, 9.664, 12.58], [9.816, 5.013, 13.002], [8.721, 5.725, 9.567], [4.214, 12.579, 10.59], [4.195, 13.054, 0.063], [12.019, 0.555, 8.57], [11.079, 10.726, 11.031], [7.453, 4.529, 2.249], [10.198, 8.402, 13.776], [2.206, 1.737, 12.435], [12.781, 10.407, 0.437]], "Sb": [[12.869, 2.551, 11.677], [6.13, 7.276, 4.439], [9.033, 12.506, 3.968], [11.121, 7.591, 7.626], [0.451, 12.868, 2.77], [13.34, 2.508, 6.256], [2.453, 3.991, 1.277], [9.804, 4.401, 5.628], [9.338, 0.921, 11.373], [5.714, 2.067, 4.237], [5.012, 2.641, 8.819], [7.11, 10.521, 1.084], [3.828, 9.013, 6.56], [12.199, 2.077, 2.418]], "Se": [[0.631, 9.92, 1.81], [9.463, 12.122, 12.288], [1.812, 10.035, 11.954], [4.522, 7.302, 12.949], [1.233, 8.674, 6.456], [12.79, 12.733, 0.081], [8.692, 6.757, 7.376], [1.84, 3.238, 7.008], [12.292, 12.431, 4.13], [7.467, 4.868, 13.8], [0.795, 4.646, 3.914], [0.166, 1.57, 13.697], [3.078, 12.367, 8.471], [5.293, 5.205, 3.116], [10.919, 6.31, 0.583], [7.536, 0.331, 5.355], [10.569, 10.016, 1.586], [8.19, 8.797, 12.55], [0.38, 1.383, 3.548], [10.839, 2.051, 4.641], [6.487, 6.221, 10.222], [4.286, 9.052, 3.977], [12.49, 0.132, 10.88], [9.29, 5.572, 3.377], [3.113, 0.335, 1.718], [10.863, 9.813, 6.068], [11.672, 2.931, 8.34], [6.988, 11.003, 3.68], [2.618, 13.315, 12.302], [12.844, 11.315, 9.487], [1.593, 2.42, 10.187], [12.188, 9.12, 12.523], [3.805, 3.327, 13.182], [6.494, 13.397, 13.694], [9.316, 13.803, 1.786], [4.602, 6.557, 6.554], [10.492, 2.593, 13.2], [7.187, 8.069, 1.824], [9.496, 9.807, 9.422], [13.934, 0.179, 7.172], [7.135, 2.166, 2.152], [10.547, 6.078, 10.989], [5.589, 10.719, 11.008], [13.819, 7.757, 9.785], [10.201, 13.432, 7.457], [3.414, 7.808, 9.604], [4.377, 10.705, 0.785], [11.967, 5.877, 5.728]]}}, "structure_relaxed_by_dft": {"cubic_cell_side_angstrom": 14.111, "positions_angstrom": {"As": [[14.013, 7.979, 2.298], [6.134, 0.381, 11.035], [7.963, 13.818, 8.535], [12.597, 10.194, 4.511], [14.109, 5.162, 9.131], [3.545, 5.124, 9.25], [1.702, 7.593, 11.142], [1.947, 11.553, 4.501], [3.233, 6.744, 1.078], [7.763, 2.097, 7.964], [2.684, 13.74, 5.417], [4.271, 13.732, 3.486], [0.233, 4.787, 0.251], [4.426, 13.877, 7.246], [13.237, 4.931, 2.489], [1.876, 5.301, 7.427], [0.341, 10.612, 6.135], [1.697, 4.519, 10.874], [8.886, 3.071, 9.905], [6.643, 12.963, 6.542], [0.913, 7.169, 0.197], [1.844, 7.419, 3.774], [6.647, 3.579, 11.115], [5.984, 1.656, 13.133]], "Ga": [[10.809, 11.227, 8.031], [10.47, 12.465, 0.152], [6.889, 7.203, 13.819], [3.999, 9.585, 12.728], [10.019, 5.25, 13.298], [8.93, 5.627, 9.816], [4.561, 12.615, 10.833], [3.783, 12.84, 0.175], [11.741, 0.812, 8.55], [10.985, 10.802, 10.933], [7.371, 4.624, 2.415], [10.221, 8.541, 13.763], [2.093, 1.44, 12.323], [12.681, 10.552, 0.177]], "Sb": [[12.927, 2.85, 11.827], [6.346, 7.537, 4.559], [8.953, 13.179, 3.64], [11.197, 7.573, 7.61], [0.174, 12.927, 2.886], [13.716, 2.476, 6.301], [2.68, 4.028, 1.242], [9.88, 4.315, 5.7], [9.469, 1.169, 11.885], [5.101, 2.114, 4.103], [5.339, 2.192, 9.233], [6.918, 10.695, 0.766], [3.721, 8.917, 6.797], [12.535, 2.269, 2.533]], "Se": [[0.536, 10.208, 1.533], [9.384, 12.234, 12.125], [1.829, 9.894, 11.691], [4.475, 7.107, 13.068], [0.999, 8.22, 6.024], [12.819, 12.867, 13.932], [8.817, 6.621, 7.605], [2.199, 3.001, 6.826], [12.06, 12.503, 4.38], [7.641, 4.921, 14.007], [1.195, 5.052, 3.831], [0.182, 1.663, 13.725], [3.765, 12.059, 8.609], [5.31, 5.533, 3.286], [11.07, 6.636, 0.794], [7.222, 0.756, 5.128], [10.502, 10.298, 1.393], [8.237, 8.604, 12.458], [0.541, 1.472, 3.944], [11.022, 2.096, 4.623], [6.658, 5.877, 10.515], [4.523, 9.409, 4.359], [11.88, 0.464, 11.017], [9.299, 5.522, 3.446], [2.622, 0.127, 1.764], [10.687, 9.752, 6.018], [11.297, 3.096, 8.397], [7.223, 11.333, 3.329], [2.543, 13.136, 12.218], [12.72, 11.488, 9.389], [1.396, 2.21, 10.132], [12.142, 9.177, 12.361], [3.797, 3.061, 13.014], [5.985, 13.68, 0.311], [9.43, 0.14, 1.373], [4.964, 6.72, 6.741], [10.833, 2.92, 13.589], [7.141, 8.316, 1.812], [9.374, 9.872, 9.348], [13.785, 0.2, 7.52], [6.705, 2.338, 2.143], [10.818, 5.995, 11.166], [5.73, 10.654, 11.536], [14.004, 7.56, 9.568], [10.08, 13.496, 7.304], [3.618, 7.52, 9.669], [4.128, 10.523, 0.923], [12.008, 5.878, 5.75]]}}, "run_times": ["melt and quench on a learned NEP in LAMMPS, and an anneal on PET-MAD-S 1.6, 6 runs (100 atoms): 1,082 to 1,178 s each on 4 vCPUs (AMD EPYC).", "r²SCAN+rVV10 relaxation in VASP, 6 runs (100 atoms): 430 to 1,835 s each on 16 vCPUs (AMD EPYC, Intel Xeon).", "r²SCAN response to a field in VASP, with no result: 70 s on 16 vCPUs (Intel Xeon).", "r²SCAN+rVV10 elastic constants in VASP, 6 runs (100 atoms): 543 to 880 s each on 16 vCPUs (Intel Xeon).", "HSE06 levels in VASP, 4 runs (100 atoms): 119 to 161 s each on 16 vCPUs (Intel Xeon).", "r²SCAN optical spectrum in VASP, 4 runs (100 atoms): 397 to 572 s each on 16 vCPUs (AMD EPYC, Intel Xeon).", "r²SCAN response to a field in VASP, 3 runs (100 atoms): 1,205 to 2,407 s each on 16 vCPUs (AMD EPYC, Intel Xeon).", "r²SCAN+rVV10 force constants in VASP, 3 runs (100 atoms): 407 to 481 s each on 16 vCPUs (AMD EPYC, Intel Xeon)."]}